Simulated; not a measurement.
{"material": "Rh(111) on LaAlO₃(11−20) (rhombohedral perovskite structure)", "family": "metal films on oxides and halides", "design": {"metal": "Rh(111)", "substrate": "LaAlO3(11-20)"}, "interface": "Rh(111) on LaAlO₃(11−20) (rhombohedral perovskite structure)", "metal_structure": "fcc", "model": "A clean film on a clean face, at 0 K. It is strained to a common cell with at least six of its atoms to a layer, and never to a smaller one or a multiple of that, even where the two lattices match, so it usually meets the face at many different sites. The work of adhesion is the work to part them, or twice the metal's surface energy if that is less. The contact angle follows from it by the Young–Dupré equation.", "method": "r²SCAN+rVV10 with PAW at 450 eV, in the DFT code. The learned potential PET-MAD searched for the face's reconstruction and the film's placing, and DFT relaxed the lowest that it found, with the ceramic's lower half held and the film's outer layers rigid. There is no dipole correction. Each material's crystal and surface energy, and an insulator's band edges, were calculated once beforehand, and aren't among this design's timed runs.", "check_against_measurements": {"summary": "The work of adhesion was compared with published wetting, mostly read at second hand (Harding 1970, Ogino 1973, Li 1992, Gladkikh 2015, and others). Nearly all is of liquid drops, whose works were divided by 0.78, the median ratio of the liquids' measured tensions to the calculated surface energies. On 46 pairs, changes were 0.73 J/m² off, against 0.84 for predicting none, but changes of substrate alone were no better than predicting none, and Fe, Co and Ni on silica came out about 1 J/m² too low. So the least change is supported only for a change of metal. A single contact angle, fitted to all pairs, does better, at 0.60. Pairs that reacted in the laboratory were left out, though some are allowed here, such as Ti on MgO. The angle was not scored, and the height and the barrier are unchecked. Three pairs that were found later, on Y₂O₃ and BaTiO₃, were missed by 0.4 to 0.6 J/m², and leave those figures nearly as they are. Only 16 of the listed crystals were compared, so the rest are unchecked, as are films of Sb, Bi and compounds.", "properties": {"work of adhesion": {"bar": "missed, with an error in a change of 0.73 J/m² where at most 0.45 was allowed, and 73% of signs right where 80% were needed", "least_change_taken_as_resolved": "0.8 J/m²"}}, "failed": {"a work of adhesion's change between two substrates": "an error in a change of 0.68 J/m², against a bar of 0.45 and 0.60 for predicting no change"}}, "work_of_adhesion_J_per_m2": 1.44, "work_to_part_J_per_m2": 1.44, "work_to_part_before_sides_relax_J_per_m2": 1.62, "work_to_part_by_PET_MAD_J_per_m2": 1.05, "given_back_as_sides_relax_J_per_m2": {"film": 0.05, "ceramic": 0.13}, "contact_angle_degrees": 117, "metal_surface_energy_J_per_m2": 2.67, "ceramic_surface_energy_mean_of_both_faces_J_per_m2": 1.86, "first_layer_above_highest_ceramic_atom_angstrom": 1.96, "first_layer_to_nearest_ceramic_atom": {"Rh–O": {"least_angstrom": 2.02, "mean_angstrom": 2.77, "film_atoms": 20, "film_atoms_near_the_least": 6, "near_means_within_angstrom": 0.35}, "Rh–La": {"least_angstrom": 3.06, "mean_angstrom": 3.51, "film_atoms": 20, "film_atoms_near_the_least": 9, "near_means_within_angstrom": 0.35}, "Rh–Al": {"least_angstrom": 3.11, "mean_angstrom": 3.66, "film_atoms": 20, "film_atoms_near_the_least": 6, "near_means_within_angstrom": 0.35}}, "in_the_top_angstrom_of_a_cell_of_the_bare_face": "3 O and 2 La", "area_angstrom2": 121.3, "film_principal_strains": [-0.0031, -0.0213], "angle_as_laid_between_film_shortest_in_plane_bond_and_face_shortest_repeat_degrees": 25.3, "k_mesh": [3, 2, 1], "electron_barrier_with_HSE06_edges_eV": 2.09, "ceramic_HSE06_gap_on_its_mesh_eV": 5.29, "barrier_range_over_the_middle_atoms_eV": 0.36, "barrier_definition": "The bulk's HSE06 conduction edge, lined up on the electrostatic potential at the slab's middle atoms, less the slab's r²SCAN+rVV10 Fermi level. The range is the span of those atoms' line-ups. That span is between single sites of a thin, relaxed slab, and isn't the mean's error. In 173 test designs the innermost atoms alone moved the mean by at most about 0.25 eV.", "bulk_HSE06_and_r2SCAN_edges_seconds_on_16_CPUs": 36, "crystals": ["LaAlO₃ is indexed in R-3c, with a = 5.353 Å, c = 13.077 Å, as DFT relaxed it. It started from the Crystallography Open Database's entry 1521190, which PET-MAD relaxed first."], "structure_relaxed_by_PET_MAD": {"cell_angstrom": [[-7.55, -5.344, 0.0], [7.591, -10.687, 0.0], [0.0, 0.0, 29.684]], "elements": ["O", "O", "O", "O", "O", "O", "O", "O", "O", "La", "La", "La", "La", "La", "La", "Al", "Al", "Al", "Al", "Al", "Al", "O", "O", "O", "O", "O", "O", "O", "O", "O", "O", "O", "O", "O", "O", "O", "O", "O", "O", "La", "La", "La", "La", "La", "La", "Al", "Al", "Al", "Al", "Al", "Al", "O", "O", "O", "O", "O", "O", "O", "O", "O", "O", "O", "O", "O", "O", "O", "O", "O", "O", "La", "La", "La", "La", "La", "La", "Al", "Al", "Al", "Al", "Al", "Al", "O", "O", "O", "O", "O", "O", "O", "O", "O", "O", "O", "O", "O", "O", "O", "O", "O", "O", "La", "La", "La", "La", "La", "La", "Al", "Al", "Al", "Al", "Al", "Al", "O", "O", "O", "O", "O", "O", "O", "O", "O", "Rh", "Rh", "Rh", "Rh", "Rh", "Rh", "Rh", "Rh", "Rh", "Rh", "Rh", "Rh", "Rh", "Rh", "Rh", "Rh", "Rh", "Rh", "Rh", "Rh", "Rh", "Rh", "Rh", "Rh", "Rh", "Rh", "Rh", "Rh", "Rh", "Rh", "Rh", "Rh", "Rh", "Rh", "Rh", "Rh", "Rh", "Rh", "Rh", "Rh", "Rh", "Rh", "Rh", "Rh", "Rh", "Rh", "Rh", "Rh", "Rh", "Rh", "Rh", "Rh", "Rh", "Rh", "Rh", "Rh", "Rh", "Rh", "Rh", "Rh", "Rh", "Rh", "Rh", "Rh", "Rh", "Rh", "Rh", "Rh", "Rh", "Rh", "Rh", "Rh", "Rh", "Rh", "Rh", "Rh", "Rh", "Rh", "Rh", "Rh"], "positions_angstrom": [[-3.779, -9.016, 5.5], [-3.793, -3.673, 5.5], [3.785, -9.016, 5.5], [0.024, -1.675, 5.5], [0.052, -12.362, 5.5], [0.038, -7.019, 5.5], [-1.878, -5.346, 6.412], [5.7, -10.689, 6.412], [-1.864, -10.689, 6.412], [-1.871, -8.017, 6.418], [-1.884, -2.674, 6.418], [5.693, -8.017, 6.418], [1.898, -2.674, 6.457], [1.925, -13.361, 6.457], [1.911, -8.018, 6.457], [0.009, -10.907, 6.594], [-0.005, -5.563, 6.594], [-0.018, -0.22, 6.594], [-3.737, -10.471, 6.594], [-3.751, -5.128, 6.594], [3.827, -10.471, 6.594], [1.904, -5.345, 6.539], [-5.66, -5.345, 6.539], [1.918, -10.688, 6.539], [-3.713, -6.776, 7.615], [3.864, -12.12, 7.615], [3.851, -6.776, 7.615], [-0.029, -9.258, 7.616], [-0.043, -3.914, 7.616], [-0.016, -14.601, 7.616], [-0.05, -6.543, 8.091], [-0.064, -1.2, 8.091], [-0.037, -11.887, 8.091], [-3.692, -9.49, 8.091], [-3.705, -4.147, 8.091], [3.872, -9.49, 8.091], [1.898, -2.672, 9.063], [1.925, -13.36, 9.063], [1.911, -8.016, 9.063], [1.904, -5.345, 9.209], [-5.66, -5.345, 9.209], [1.918, -10.688, 9.209], [-1.864, -10.688, 9.22], [-1.877, -5.345, 9.22], [5.7, -10.688, 9.22], [-3.774, -8.01, 9.187], [3.803, -13.354, 9.187], [3.789, -8.01, 9.187], [0.033, -8.022, 9.187], [0.019, -2.679, 9.187], [0.046, -13.366, 9.187], [-1.871, -8.016, 9.292], [-1.884, -2.672, 9.292], [5.693, -8.016, 9.292], [0.116, -4.082, 10.464], [0.143, -14.769, 10.464], [0.13, -9.426, 10.464], [-3.871, -6.605, 10.464], [3.707, -11.948, 10.464], [3.693, -6.605, 10.464], [0.109, -1.411, 10.614], [0.136, -12.098, 10.614], [0.123, -6.754, 10.614], [-3.864, -9.277, 10.614], [-3.878, -3.933, 10.614], [3.7, -9.277, 10.614], [-1.889, -5.352, 11.786], [5.711, -10.679, 11.787], [-1.865, -10.688, 11.779], [-1.879, -8.016, 11.838], [-1.884, -2.672, 11.838], [5.7, -8.013, 11.837], [1.884, -2.674, 11.854], [1.937, -13.352, 11.854], [1.909, -8.015, 11.834], [0.042, -10.681, 11.888], [0.018, -5.339, 11.894], [-7.527, -5.334, 11.897], [3.781, -5.352, 11.886], [-3.79, -5.354, 11.898], [3.804, -10.693, 11.894], [1.898, -5.342, 12.01], [-5.659, -5.348, 12.017], [1.925, -10.694, 12.011], [-3.714, -6.822, 13.037], [3.913, -12.171, 13.014], [3.864, -6.827, 12.995], [-0.046, -9.207, 12.997], [-0.085, -3.86, 13.01], [-0.008, -14.555, 13.034], [-3.709, -9.509, 13.462], [-3.725, -4.153, 13.5], [3.863, -9.495, 13.456], [-0.042, -6.542, 13.451], [-0.043, -1.195, 13.496], [-0.019, -11.869, 13.453], [1.873, -2.721, 14.458], [1.95, -13.308, 14.451], [1.912, -8.016, 14.433], [1.898, -5.376, 14.626], [-5.662, -5.341, 14.69], [1.928, -10.663, 14.635], [-1.862, -10.686, 14.675], [-1.915, -5.387, 14.673], [5.736, -10.644, 14.667], [-3.768, -7.945, 14.462], [3.85, -13.221, 14.492], [3.823, -7.909, 14.435], [0.004, -8.125, 14.438], [-0.022, -2.813, 14.491], [0.04, -13.429, 14.457], [-1.874, -8.017, 14.572], [-1.881, -2.677, 14.661], [5.699, -8.02, 14.56], [-0.007, -4.332, 15.546], [0.107, -14.796, 15.643], [0.05, -9.558, 15.544], [-3.843, -6.574, 15.644], [3.839, -11.709, 15.556], [3.785, -6.48, 15.544], [-5.972, -16.875, 17.695], [-2.197, -14.179, 17.654], [0.464, -13.945, 17.506], [-4.439, -19.027, 17.63], [-3.334, -16.612, 17.526], [-0.637, -16.338, 17.67], [1.994, -16.044, 17.759], [-2.887, -21.108, 17.68], [-1.781, -18.715, 17.605], [0.899, -18.43, 17.627], [3.539, -18.155, 17.505], [-1.359, -23.247, 17.65], [-0.223, -20.827, 17.521], [2.408, -20.554, 17.697], [5.039, -20.297, 17.67], [-7.461, -14.715, 17.556], [1.264, -22.984, 17.647], [-3.691, -12.028, 17.553], [-1.023, -11.786, 17.656], [-4.821, -14.449, 17.656], [-7.347, -16.228, 19.825], [-3.569, -13.543, 19.806], [-0.923, -13.299, 19.822], [-5.859, -18.39, 19.805], [-4.697, -15.965, 19.821], [-2.087, -15.708, 19.78], [0.585, -15.432, 19.861], [-4.3, -20.49, 19.854], [-3.185, -18.101, 19.81], [-0.538, -17.829, 19.793], [2.116, -17.576, 19.843], [-2.78, -22.642, 19.838], [-1.659, -20.239, 19.781], [0.987, -19.968, 19.841], [3.643, -19.666, 19.805], [-1.255, -24.782, 19.823], [-0.136, -22.354, 19.771], [2.512, -22.104, 19.826], [-2.452, -11.156, 19.814], [-6.229, -13.832, 19.818], [-1.188, -10.27, 21.997], [-4.964, -12.942, 21.997], [-2.317, -12.675, 21.997], [0.33, -12.408, 21.997], [-6.092, -15.346, 21.997], [-3.445, -15.079, 21.997], [-0.799, -14.812, 21.997], [1.848, -14.545, 21.997], [-4.574, -17.484, 21.997], [-1.927, -17.217, 21.997], [0.72, -16.95, 21.997], [3.366, -16.682, 21.997], [-3.056, -19.621, 21.997], [-0.409, -19.354, 21.997], [2.238, -19.087, 21.997], [4.884, -18.82, 21.997], [-1.537, -21.759, 21.997], [1.109, -21.492, 21.997], [3.756, -21.224, 21.997], [-0.019, -23.896, 21.997], [-5.962, -16.861, 24.184], [-2.187, -14.189, 24.184], [0.46, -13.922, 24.184], [-4.444, -18.998, 24.184], [-3.315, -16.593, 24.184], [-0.669, -16.326, 24.184], [1.978, -16.059, 24.184], [-2.926, -21.135, 24.184], [-1.797, -18.731, 24.184], [0.849, -18.464, 24.184], [3.496, -18.196, 24.184], [-1.407, -23.273, 24.184], [-0.279, -20.868, 24.184], [2.368, -20.601, 24.184], [5.014, -20.334, 24.184], [-7.48, -14.723, 24.184], [1.239, -23.006, 24.184], [-3.705, -12.051, 24.184], [-1.058, -11.784, 24.184], [-4.834, -14.456, 24.184]]}, "structure_relaxed_by_DFT": {"cell_angstrom": [[-7.55, -5.344, 0.0], [7.591, -10.687, 0.0], [0.0, 0.0, 29.684]], "elements": ["O", "O", "O", "O", "O", "O", "O", "O", "O", "La", "La", "La", "La", "La", "La", "Al", "Al", "Al", "Al", "Al", "Al", "O", "O", "O", "O", "O", "O", "O", "O", "O", "O", "O", "O", "O", "O", "O", "O", "O", "O", "La", "La", "La", "La", "La", "La", "Al", "Al", "Al", "Al", "Al", "Al", "O", "O", "O", "O", "O", "O", "O", "O", "O", "O", "O", "O", "O", "O", "O", "O", "O", "O", "La", "La", "La", "La", "La", "La", "Al", "Al", "Al", "Al", "Al", "Al", "O", "O", "O", "O", "O", "O", "O", "O", "O", "O", "O", "O", "O", "O", "O", "O", "O", "O", "La", "La", "La", "La", "La", "La", "Al", "Al", "Al", "Al", "Al", "Al", "O", "O", "O", "O", "O", "O", "O", "O", "O", "Rh", "Rh", "Rh", "Rh", "Rh", "Rh", "Rh", "Rh", "Rh", "Rh", "Rh", "Rh", "Rh", "Rh", "Rh", "Rh", "Rh", "Rh", "Rh", "Rh", "Rh", "Rh", "Rh", "Rh", "Rh", "Rh", "Rh", "Rh", "Rh", "Rh", "Rh", "Rh", "Rh", "Rh", "Rh", "Rh", "Rh", "Rh", "Rh", "Rh", "Rh", "Rh", "Rh", "Rh", "Rh", "Rh", "Rh", "Rh", "Rh", "Rh", "Rh", "Rh", "Rh", "Rh", "Rh", "Rh", "Rh", "Rh", "Rh", "Rh", "Rh", "Rh", "Rh", "Rh", "Rh", "Rh", "Rh", "Rh", "Rh", "Rh", "Rh", "Rh", "Rh", "Rh", "Rh", "Rh", "Rh", "Rh", "Rh", "Rh"], "positions_angstrom": [[-3.779, -9.016, 5.5], [-3.793, -3.673, 5.5], [3.785, -9.016, 5.5], [0.024, -1.675, 5.5], [0.052, -12.362, 5.5], [0.038, -7.019, 5.5], [-1.878, -5.346, 6.412], [5.7, -10.689, 6.412], [-1.864, -10.689, 6.412], [-1.871, -8.017, 6.418], [-1.884, -2.674, 6.418], [5.693, -8.017, 6.418], [1.898, -2.674, 6.457], [1.925, -13.361, 6.457], [1.911, -8.018, 6.457], [0.009, -10.907, 6.594], [-0.005, -5.563, 6.594], [-0.018, -0.22, 6.594], [-3.737, -10.471, 6.594], [-3.751, -5.128, 6.594], [3.827, -10.471, 6.594], [1.904, -5.345, 6.539], [-5.66, -5.345, 6.539], [1.918, -10.688, 6.539], [-3.713, -6.776, 7.615], [3.864, -12.12, 7.615], [3.851, -6.776, 7.615], [-0.029, -9.258, 7.616], [-0.043, -3.914, 7.616], [-0.016, -14.601, 7.616], [-0.05, -6.543, 8.091], [-0.064, -1.2, 8.091], [-0.037, -11.887, 8.091], [-3.692, -9.49, 8.091], [-3.705, -4.147, 8.091], [3.872, -9.49, 8.091], [1.898, -2.672, 9.063], [1.925, -13.36, 9.063], [1.911, -8.016, 9.063], [1.904, -5.345, 9.209], [-5.66, -5.345, 9.209], [1.918, -10.688, 9.209], [-1.864, -10.688, 9.22], [-1.877, -5.345, 9.22], [5.7, -10.688, 9.22], [-3.774, -8.01, 9.187], [3.803, -13.354, 9.187], [3.789, -8.01, 9.187], [0.033, -8.022, 9.187], [0.019, -2.679, 9.187], [0.046, -13.366, 9.187], [-1.871, -8.016, 9.292], [-1.884, -2.672, 9.292], [5.693, -8.016, 9.292], [0.116, -4.082, 10.464], [0.143, -14.769, 10.464], [0.13, -9.426, 10.464], [-3.871, -6.605, 10.464], [3.707, -11.948, 10.464], [3.693, -6.605, 10.464], [0.109, -1.411, 10.614], [0.136, -12.098, 10.614], [0.123, -6.754, 10.614], [-3.864, -9.277, 10.614], [-3.878, -3.933, 10.614], [3.7, -9.277, 10.614], [-1.885, -5.352, 11.779], [5.711, -10.678, 11.779], [-1.861, -10.687, 11.767], [-1.872, -8.022, 11.851], [-1.881, -2.674, 11.855], [5.702, -8.012, 11.851], [1.888, -2.676, 11.864], [1.939, -13.357, 11.867], [1.914, -8.017, 11.846], [0.043, -10.684, 11.889], [0.025, -5.342, 11.891], [-7.527, -5.338, 11.892], [3.785, -5.35, 11.888], [-3.788, -5.352, 11.891], [3.802, -10.692, 11.891], [1.904, -5.338, 12.003], [-5.658, -5.346, 12.006], [1.924, -10.698, 12.004], [-3.717, -6.818, 13.028], [3.914, -12.168, 13.01], [3.873, -6.826, 12.995], [-0.038, -9.21, 12.996], [-0.082, -3.866, 13.008], [-0.002, -14.562, 13.03], [-3.702, -9.504, 13.455], [-3.72, -4.148, 13.474], [3.859, -9.494, 13.438], [-0.032, -6.541, 13.437], [-0.046, -1.201, 13.471], [-0.021, -11.876, 13.457], [1.877, -2.71, 14.436], [1.954, -13.316, 14.438], [1.916, -8.011, 14.413], [1.908, -5.374, 14.622], [-5.655, -5.352, 14.657], [1.93, -10.666, 14.627], [-1.855, -10.688, 14.681], [-1.902, -5.382, 14.635], [5.735, -10.652, 14.634], [-3.757, -7.932, 14.45], [3.851, -13.217, 14.487], [3.824, -7.909, 14.434], [0.01, -8.127, 14.434], [-0.018, -2.821, 14.485], [0.04, -13.45, 14.456], [-1.867, -8.005, 14.542], [-1.878, -2.68, 14.637], [5.7, -8.041, 14.548], [0.0, -4.332, 15.542], [0.115, -14.818, 15.642], [0.058, -9.546, 15.544], [-3.822, -6.569, 15.637], [3.844, -11.712, 15.549], [3.79, -6.488, 15.542], [-5.987, -16.867, 17.666], [-2.207, -14.167, 17.626], [0.449, -13.941, 17.523], [-4.446, -19.012, 17.62], [-3.349, -16.611, 17.531], [-0.653, -16.328, 17.624], [1.984, -16.043, 17.718], [-2.914, -21.111, 17.639], [-1.792, -18.714, 17.604], [0.864, -18.431, 17.612], [3.523, -18.152, 17.507], [-1.373, -23.247, 17.625], [-0.234, -20.82, 17.527], [2.402, -20.549, 17.667], [5.023, -20.296, 17.647], [-7.471, -14.718, 17.562], [1.241, -22.985, 17.618], [-3.708, -12.021, 17.554], [-1.049, -11.78, 17.64], [-4.82, -14.434, 17.62], [-7.354, -16.221, 19.817], [-3.578, -13.544, 19.796], [-0.929, -13.297, 19.802], [-5.857, -18.386, 19.782], [-4.708, -15.959, 19.792], [-2.08, -15.698, 19.76], [0.584, -15.426, 19.842], [-4.31, -20.494, 19.837], [-3.193, -18.099, 19.798], [-0.542, -17.823, 19.779], [2.112, -17.572, 19.818], [-2.788, -22.641, 19.806], [-1.67, -20.241, 19.769], [0.982, -19.966, 19.815], [3.634, -19.667, 19.794], [-1.264, -24.778, 19.805], [-0.144, -22.355, 19.768], [2.502, -22.1, 19.8], [-2.451, -11.146, 19.786], [-6.229, -13.825, 19.786], [-1.196, -10.268, 21.971], [-4.972, -12.94, 21.971], [-2.325, -12.672, 21.971], [0.322, -12.405, 21.971], [-6.1, -15.344, 21.971], [-3.453, -15.077, 21.971], [-0.807, -14.81, 21.971], [1.84, -14.543, 21.971], [-4.582, -17.482, 21.971], [-1.935, -17.214, 21.971], [0.711, -16.947, 21.971], [3.358, -16.68, 21.971], [-3.064, -19.619, 21.971], [-0.417, -19.352, 21.971], [2.23, -19.085, 21.971], [4.876, -18.818, 21.971], [-1.546, -21.756, 21.971], [1.101, -21.489, 21.971], [3.748, -21.222, 21.971], [-0.027, -23.894, 21.971], [-5.97, -16.858, 24.158], [-2.195, -14.186, 24.158], [0.452, -13.919, 24.158], [-4.452, -18.996, 24.158], [-3.324, -16.591, 24.158], [-0.677, -16.324, 24.158], [1.97, -16.057, 24.158], [-2.934, -21.133, 24.158], [-1.805, -18.728, 24.158], [0.841, -18.461, 24.158], [3.488, -18.194, 24.158], [-1.416, -23.27, 24.158], [-0.287, -20.866, 24.158], [2.36, -20.599, 24.158], [5.006, -20.332, 24.158], [-7.488, -14.721, 24.158], [1.231, -23.003, 24.158], [-3.713, -12.049, 24.158], [-1.067, -11.782, 24.158], [-4.842, -14.454, 24.158]]}, "run_times": ["search of a film's placings with PET-MAD (200 atoms): 148 s on 16 vCPUs (AMD EPYC).", "r²SCAN+rVV10 relaxation of a slab, 5 runs (80 to 200 atoms): 54 to 579 s each on 16 vCPUs (AMD EPYC, Intel Xeon).", "r²SCAN+rVV10 levels of a slab (200 atoms): 214 s on 16 vCPUs (AMD EPYC)."]}